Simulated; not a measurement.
{"formula": "C14H15FN2O2S", "space_group": "P-1", "property": "spin–orbit splittings at the band edges", "method": {"name": "r²SCAN with spin–orbit coupling", "program": "dft", "known_error": "In our tests on 11 semiconductors with no atom heavier than tellurium, r²SCAN's split-off energies were typically 5% under the measured ones (in Carrier and Wei, arXiv:cond-mat/0403409), while its gaps are usually too narrow, and its spin splittings have had only one test against measurement (Sakano et al., arXiv:1205.3005)."}, "notes": ["The bands, and so the gap, were made self-consistent with spin–orbit coupling, with no atom moved.", "The crystal has an inversion, which with time reversal keeps every level twofold, so no band's spins are split.", "Coordinates of k are in the reciprocal axes of the conventional cell.", "The remaining notes are on the crystal's structure and ground state.", "In a crystal of molecules, the gap in r²SCAN+rVV10 was typically 35 to 45% narrower than by G₀W₀ in our tests."], "values": {"r²SCAN_gap_without_the_coupling_eV": 3.14, "r²SCAN_gap_with_the_coupling_eV": 3.14, "valence_top_at": "near k = (0.29, 0.42, −0.08)", "conduction_bottom_at": "Γ", "valence_spin_splitting_meV": 0, "valence_spin_splitting_coefficient_α_eV_Å": 0, "conduction_spin_splitting_meV": 0, "conduction_spin_splitting_coefficient_α_eV_Å": 0}, "structure": {"cell": {"a": 7.214, "b": 9.26, "c": 11.159, "alpha": 69.22, "beta": 87.68, "gamma": 69.77}, "sites": [["C", "2i", 0.0163, 0.371, 0.1618], ["C", "2i", 0.0227, 0.7378, 0.3606], ["C", "2i", 0.128, 0.469, 0.1776], ["C", "2i", 0.1401, 0.2109, 0.1478], ["C", "2i", 0.1401, 0.6638, 0.2686], ["C", "2i", 0.175, 0.8146, 0.9003], ["C", "2i", 0.1825, 0.5907, 0.8339], ["C", "2i", 0.1829, 0.0876, 0.394], ["C", "2i", 0.2397, 0.0747, 0.2763], ["C", "2i", 0.275, 0.9612, 0.5096], ["C", "2i", 0.3288, 0.4435, 0.8143], ["C", "2i", 0.3907, 0.9315, 0.2755], ["C", "2i", 0.4247, 0.8229, 0.5044], ["C", "2i", 0.4848, 0.8044, 0.3898], ["H", "2i", 0.0198, 0.6411, 0.4514], ["H", "2i", 0.0874, 0.0738, 0.042], ["H", "2i", 0.0663, 0.1981, 0.3962], ["H", "2i", 0.0899, 0.8164, 0.3811], ["H", "2i", 0.1293, 0.1869, 0.6815], ["H", "2i", 0.1432, 0.758, 0.1763], ["H", "2i", 0.2343, 0.9699, 0.602], ["H", "2i", 0.2579, 0.2296, 0.0859], ["H", "2i", 0.2771, 0.3401, 0.8431], ["H", "2i", 0.2925, 0.5859, 0.3078], ["H", "2i", 0.3518, 0.4757, 0.712], ["H", "2i", 0.4181, 0.6638, 0.8496], ["H", "2i", 0.3954, 0.3061, 0.6087], ["H", "2i", 0.4353, 0.9191, 0.1847], ["H", "2i", 0.4711, 0.4072, 0.8672], ["O", "2i", 0.0408, 0.5623, 0.2467], ["O", "2i", 0.2892, 0.4621, 0.1361], ["N", "2i", 0.016, 0.1583, 0.0836], ["N", "2i", 0.2681, 0.6962, 0.8503], ["S", "2i", 0.3029, 0.9143, 0.9417], ["F", "2i", 0.4817, 0.2994, 0.3842]], "relaxed_in": "r²SCAN+rVV10", "starting_structure": "a measured one from the Crystallography Open Database"}, "ground_state": {"method": "r²SCAN+rVV10", "program": "dft", "energy_above_hull_meV_per_atom": 204, "magnetic_order": "none"}, "notes_on_the_results": {"notes": ["Without the coupling, neither edge is a threefold level that lies clear of the other bands, so no split-off energy is given.", "The remaining notes are on the crystal's structure and ground state.", "Its volume ends 7% smaller than in the measured structure from which it began. The calculation leaves out thermal and zero-point expansion."]}, "run_times": {"this_property": ["r²SCAN single point, 2 runs (70 atoms): 12 s (18 k-points) and 12 s (60 k-points) on 16 vCPUs.", "r²SCAN single point with band energies, 2 runs (70 atoms, 18 k-points): 25 s (bands at 37 k-points) and 55 s (bands at 94 k-points) on 16 vCPUs (Intel Xeon).", "r²SCAN+SOC single point with band energies (70 atoms, 18 k-points, with a search for the band edges over many further k-points): 54 s on 16 vCPUs (Intel Xeon).", "Together these used 42 vCPU-minutes."]}}